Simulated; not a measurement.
{"material": "amorphous Sb₄₉Te₅₁", "family": "infrared chalcogenide glasses", "design": {"base": "Te", "second": "Sb", "second_percent": 49, "third": null, "third_percent": 0, "fourth": null, "fourth_percent": 0}, "nominal_atomic_percent": {"Sb": 49.0, "Te": 51.0}, "method": "One cell of this glass, which learned potentials quenched from the melt and DFT then relaxed. One cell's values scatter about the glass's. The melts were cooled under a load, which was chosen to bring six trial glasses near their measured densities. So fast a quench leaves more disorder than a real glass has, and the composition may really crystallise or unmix. The cells were relaxed in r²SCAN+rVV10 at one k-point, without spin, first by VASP and then more tightly by our DFT code, which moved this cell's atoms by up to 1.32 Å. The density, the neighbours, the spectrum and HSE06's levels are our DFT code's, of the cells as it left them. The moduli, the formation energy and any dielectric constant are VASP's, of the cells as VASP had left them. A cell counts as relaxed if no force is over 0.15 eV/Å. A learned potential proposes how the ions follow a strain or a field, and directions in which it slides are pinned. That can leave one cell's modulus a fifth too high. The moduli are Voigt's averages, an upper bound. Neighbours are counted within 0.4 Å of the sum of their covalent radii but not across four-membered rings, and their means are over the atoms. The mean bond length averages each kind of bond's median. The formation energy is from the elements' crystals and molecules, whose runs had their own cutoff and k-meshes, with no correction. The electrons' responses are plain r²SCAN's. The spectrum is our DFT code's, of independent electrons on a 2×2×2 mesh, with the empty bands raised by HSE06's shift. Tauc's line is fitted where α is 100,000 to 400,000 per cm. The index is at 1550 nm, from that spectrum alone. The index leaves out the defects' absorption, below the Tauc gap or under 0.25 eV in r²SCAN. A nearly gapless cell's index can be a fifth from the others'. In plain r²SCAN this cell's gap is 0.61 eV at Γ, but 0.32 eV on the spectrum's mesh, so a gap at Γ overstates its band gap.", "check_against_measurements": {"summary": "Against measurements on chalcogenide films and glasses, this method's mean error, and its root-mean-square error in a change, were: density 3% low and 4% (32 cases, and 1 with no value); Young's modulus 14% low and 20% (32 cases); index 7% high and 11% (18 cases); dielectric constant κ 4% high and 24% (8 cases, and 2 with no value); Tauc gap 22% low and 29% (27 cases). Over amorphous materials of all sorts, they were 1% high and 2% for 50 bond lengths, and 1% high and 13% for 53 coordination numbers. Between like materials the Tauc gap did no better than predicting no change. There were too few cases to judge dielectric constant κ. No formation energy or thermal conductivity was compared. The check didn't have our DFT code's relaxation, spectra and levels, so the errors with those are untested.", "properties": {"density": {"bar": "met", "least_change_taken_as_resolved": "10%"}, "Young's modulus": {"bar": "missed, with an error in a change of 20%, against a bar of 13% and 44% for predicting no change", "least_change_taken_as_resolved": "22%"}, "refractive index": {"bar": "missed, with an error in a change of 11%, against a bar of 3.5% and 22% for predicting no change", "least_change_taken_as_resolved": "13%"}, "mean bond length": {"bar": "missed, with an error in a change of 2.7% among films, against a bar of 2% and 22% for predicting no change", "least_change_taken_as_resolved": "4%"}, "mean coordination number": {"bar": "missed, with an error in a change of 13% (15% among films), against a bar of 10% and 69% for predicting no change", "least_change_taken_as_resolved": "17%"}}, "failed": {"Tauc gap, between like materials": "an error in a change of 29%, against a bar of 9% and 24% for predicting no change"}}, "atoms_in_the_cell": {"Sb": 48, "Te": 50}, "density_g_per_cm3": 5.84, "youngs_modulus_gpa": null, "mean_coordination": 2.694, "mean_bond_length_angstrom": 2.892, "formation_energy_ev_per_atom": 0.024, "refractive_index": 4.949, "tauc_gap_ev": 0.627, "bulk_modulus_gpa": null, "shear_modulus_gpa": null, "hse06_gap_between_levels_at_gamma_ev": 0.831, "failures": ["It gave no response to a field. As VASP had left it, its gap in r²SCAN is under 0.25 eV, which is too narrow for a finite field."], "structure_from_the_learned_potential": {"cubic_cell_side_angstrom": 14.843, "positions_angstrom": {"Sb": [[8.217, 4.4, 11.199], [9.825, 7.635, 9.073], [7.866, 11.668, 8.851], [3.914, 1.529, 6.254], [0.252, 1.763, 3.033], [5.346, 6.0, 6.542], [3.11, 6.074, 11.701], [12.577, 13.571, 6.236], [9.414, 5.948, 3.456], [12.108, 9.758, 7.71], [6.249, 14.354, 0.135], [14.418, 13.467, 14.714], [4.626, 13.509, 2.667], [1.134, 11.636, 8.815], [5.135, 7.577, 0.067], [1.237, 2.368, 10.473], [11.845, 13.28, 12.775], [7.32, 2.197, 4.033], [14.706, 4.391, 1.593], [11.73, 5.338, 6.851], [6.845, 11.111, 0.617], [11.83, 3.264, 11.932], [8.793, 8.25, 6.409], [2.768, 5.821, 7.835], [0.509, 14.097, 4.855], [5.775, 12.039, 10.888], [13.144, 1.383, 8.083], [0.924, 9.184, 10.438], [8.695, 9.717, 2.406], [0.787, 4.208, 12.717], [2.636, 2.026, 14.231], [11.1, 8.893, 13.81], [4.742, 14.285, 9.359], [13.328, 8.471, 2.265], [14.766, 10.634, 14.231], [13.899, 12.579, 2.645], [2.693, 7.317, 3.179], [10.804, 2.058, 4.192], [0.725, 10.254, 6.109], [7.682, 13.939, 12.19], [5.367, 10.457, 4.704], [12.245, 10.845, 5.031], [3.009, 0.104, 11.875], [8.233, 1.072, 8.567], [1.862, 14.801, 1.257], [9.047, 3.185, 0.319], [4.08, 4.936, 4.117], [2.357, 10.47, 12.689]], "Te": [[3.056, 8.588, 5.733], [5.463, 2.171, 14.612], [13.959, 2.466, 14.173], [10.304, 3.421, 9.468], [6.089, 3.282, 6.881], [14.435, 4.113, 8.731], [3.951, 13.097, 13.859], [7.133, 12.678, 3.744], [9.415, 12.087, 13.661], [6.419, 9.435, 7.502], [14.464, 8.114, 7.615], [9.206, 4.391, 6.021], [5.449, 5.391, 13.068], [13.139, 3.292, 5.351], [2.623, 4.415, 1.211], [6.971, 4.552, 2.52], [10.102, 5.598, 12.917], [9.503, 10.975, 5.945], [9.692, 13.947, 10.041], [6.456, 14.194, 6.981], [9.462, 10.007, 10.51], [13.384, 0.87, 10.921], [9.965, 14.667, 6.021], [0.943, 13.118, 11.566], [0.153, 6.385, 3.899], [12.938, 10.718, 11.893], [9.088, 7.484, 0.76], [0.776, 10.197, 2.345], [8.707, 0.754, 1.878], [3.895, 11.495, 8.356], [13.422, 7.31, 14.439], [11.682, 7.455, 4.948], [11.182, 4.24, 1.965], [13.868, 5.74, 10.974], [3.57, 8.197, 9.806], [0.94, 0.49, 7.727], [4.285, 10.532, 1.796], [7.269, 6.533, 9.64], [3.728, 3.857, 9.68], [12.569, 0.614, 2.359], [10.189, 1.338, 13.299], [12.726, 12.326, 8.797], [11.667, 10.727, 1.092], [4.568, 1.545, 3.438], [2.414, 7.841, 14.076], [2.028, 3.695, 5.688], [6.502, 9.341, 13.242], [6.367, 1.528, 10.758], [6.64, 8.141, 3.666], [3.012, 12.857, 5.171]]}}, "structure_relaxed_by_dft": {"cubic_cell_side_angstrom": 15.148, "positions_angstrom": {"Sb": [[8.518, 4.734, 11.513], [10.25, 8.046, 9.198], [8.148, 12.356, 8.75], [3.977, 1.69, 6.517], [0.241, 1.139, 3.719], [5.26, 6.074, 6.774], [3.23, 6.161, 12.074], [12.635, 13.994, 6.255], [9.508, 5.954, 3.51], [12.47, 10.06, 7.603], [6.22, 14.666, 0.22], [14.147, 13.174, 13.537], [4.906, 13.747, 2.78], [1.276, 11.667, 8.741], [5.358, 7.787, 15.107], [0.976, 2.468, 10.814], [11.494, 12.018, 11.622], [7.379, 2.278, 4.003], [14.686, 5.066, 2.101], [11.939, 5.525, 6.777], [7.138, 11.382, 0.571], [12.187, 3.132, 12.175], [9.045, 8.567, 6.535], [2.719, 5.872, 8.138], [0.513, 14.096, 5.623], [6.117, 12.45, 10.853], [13.502, 1.55, 8.373], [1.291, 9.256, 10.42], [8.948, 9.909, 2.394], [0.955, 4.203, 13.185], [2.157, 1.679, 14.983], [11.331, 8.479, 14.366], [4.846, 14.781, 9.665], [13.702, 9.22, 2.46], [14.809, 10.387, 13.863], [14.662, 13.186, 1.242], [2.828, 7.308, 3.236], [10.988, 2.09, 4.359], [0.97, 10.232, 6.211], [7.841, 14.293, 12.414], [5.628, 10.709, 4.787], [12.505, 11.312, 4.999], [3.093, 0.158, 12.675], [8.327, 1.455, 8.927], [1.841, 14.734, 1.808], [9.193, 3.26, 0.226], [4.073, 4.993, 4.364], [2.328, 10.625, 12.759]], "Te": [[3.304, 8.713, 5.93], [4.978, 2.051, 15.117], [14.025, 3.019, 14.634], [10.434, 3.524, 9.712], [6.17, 3.426, 7.093], [14.444, 4.135, 9.325], [4.222, 13.144, 14.022], [7.366, 12.955, 3.967], [9.633, 12.484, 13.838], [6.789, 9.922, 7.634], [14.664, 8.268, 7.664], [9.361, 4.617, 6.137], [5.789, 5.614, 13.351], [13.327, 3.356, 5.473], [2.197, 4.925, 1.379], [6.993, 4.628, 2.586], [10.479, 5.536, 13.35], [9.798, 11.216, 5.757], [9.814, 14.57, 10.34], [6.493, 14.664, 7.35], [9.352, 10.337, 10.629], [13.463, 0.7, 11.139], [10.061, 0.047, 6.342], [1.113, 13.494, 11.676], [0.203, 7.008, 4.183], [13.114, 9.629, 11.647], [9.119, 7.598, 0.785], [0.901, 10.79, 1.872], [8.738, 0.864, 1.917], [3.98, 12.18, 8.178], [13.899, 7.338, 0.253], [11.923, 7.455, 4.732], [11.25, 4.233, 1.974], [15.081, 6.38, 11.731], [3.876, 8.079, 9.983], [0.962, 0.43, 8.002], [4.62, 10.815, 1.876], [7.762, 6.933, 9.934], [3.547, 3.861, 9.969], [12.76, 0.171, 3.067], [10.605, 1.382, 13.789], [13.075, 12.595, 8.789], [11.906, 10.838, 0.816], [4.614, 1.481, 3.699], [2.605, 8.103, 14.285], [2.017, 3.757, 5.931], [6.618, 9.7, 13.527], [6.502, 1.71, 11.095], [6.975, 8.4, 3.812], [3.257, 13.077, 5.429]]}}, "structure_as_vasp_had_left_it": {"cubic_cell_side_angstrom": 15.086, "positions_angstrom": {"Sb": [[8.347, 4.612, 11.427], [10.023, 7.914, 9.278], [8.121, 12.041, 8.846], [3.952, 1.56, 6.402], [0.394, 1.349, 3.481], [5.314, 5.987, 6.742], [3.214, 6.144, 12.109], [12.637, 13.875, 6.243], [9.353, 5.95, 3.424], [12.3, 9.988, 7.682], [6.225, 14.663, 0.091], [14.302, 13.415, 13.948], [4.759, 13.761, 2.708], [1.228, 11.642, 8.768], [5.429, 7.841, 15.064], [1.002, 2.437, 10.581], [12.032, 12.705, 12.155], [7.353, 2.285, 3.806], [14.66, 4.883, 1.802], [11.818, 5.483, 6.707], [7.193, 11.408, 0.609], [12.109, 3.261, 11.942], [8.966, 8.48, 6.549], [2.74, 5.877, 8.086], [0.565, 14.094, 5.218], [5.993, 12.255, 10.851], [13.427, 1.618, 8.2], [1.12, 9.252, 10.497], [8.965, 9.872, 2.43], [1.01, 4.057, 13.132], [2.151, 1.605, 14.795], [11.353, 8.576, 14.311], [4.748, 14.531, 9.542], [13.765, 8.934, 2.627], [14.846, 10.569, 14.139], [14.663, 12.818, 2.509], [2.771, 7.296, 3.25], [10.972, 2.067, 4.233], [0.812, 10.146, 6.244], [7.797, 14.164, 12.361], [5.572, 10.677, 4.757], [12.418, 11.163, 5.022], [3.036, 0.097, 12.475], [8.241, 1.288, 8.834], [1.793, 14.556, 1.728], [9.208, 3.378, 0.063], [4.06, 4.951, 4.34], [2.318, 10.648, 12.742]], "Te": [[3.174, 8.661, 5.941], [4.975, 2.091, 14.869], [13.989, 2.884, 14.537], [10.35, 3.507, 9.607], [6.107, 3.309, 7.073], [14.361, 4.203, 9.232], [4.16, 13.091, 13.965], [7.273, 12.913, 3.911], [9.795, 12.655, 13.958], [6.669, 9.746, 7.631], [14.495, 8.172, 7.702], [9.265, 4.513, 6.048], [5.785, 5.608, 13.348], [13.277, 3.374, 5.386], [2.283, 4.936, 1.182], [6.879, 4.636, 2.386], [10.331, 5.601, 13.173], [9.668, 11.149, 5.706], [9.758, 14.386, 10.253], [6.428, 14.529, 7.248], [9.6, 10.317, 10.643], [13.38, 0.775, 11.008], [10.078, 15.055, 6.19], [0.925, 13.407, 11.669], [0.167, 6.736, 4.135], [13.083, 10.037, 11.837], [9.097, 7.591, 0.756], [1.091, 10.48, 2.069], [8.723, 0.872, 1.765], [3.987, 11.877, 8.289], [13.92, 7.345, 0.187], [11.742, 7.453, 4.666], [11.204, 4.297, 1.927], [14.982, 6.322, 11.89], [3.744, 8.1, 10.03], [0.933, 0.465, 8.006], [4.639, 10.784, 1.812], [7.499, 6.79, 9.862], [3.555, 3.89, 9.994], [12.834, 0.528, 2.651], [10.576, 1.476, 13.568], [13.012, 12.553, 8.757], [11.911, 10.744, 0.969], [4.561, 1.537, 3.558], [2.641, 8.159, 14.29], [2.004, 3.724, 5.935], [6.716, 9.725, 13.452], [6.445, 1.553, 11.039], [6.932, 8.351, 3.791], [3.239, 13.071, 5.243]]}}, "notes_on_the_results": {"why_null": "Values of youngs_modulus_gpa, bulk_modulus_gpa and shear_modulus_gpa that aren't known to be sound are left out."}, "run_times": ["melt and quench on a learned NEP in LAMMPS, and an anneal on PET-MAD-S 1.6, 6 runs (98 to 102 atoms): 730 to 1,007 s each on 4 vCPUs (Intel Xeon).", "r²SCAN+rVV10 relaxation in our DFT code, 6 runs (98 to 102 atoms): 75 to 240 s each on 8 vCPUs (AMD EPYC, Intel Xeon).", "r²SCAN optical spectrum and HSE06 levels in our DFT code, 6 runs (98 to 102 atoms): 126 to 268 s each on 16 vCPUs (AMD EPYC, Intel Xeon)."]}